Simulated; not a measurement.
{"formula": "Mn12Ge5", "space_group": "R32", "property": "magnetic ground state among collinear orders", "method": {"name": "r²SCAN", "program": "dft", "known_error": "On metals of V to Ni other than oxides and halides in our tests, it told rightly whether a magnet has a net moment or is an antiferromagnet in 82 of 96, made strong magnets' net moments 14% too large on average, and gave moments to 13 of 22 that have no magnetic order. Its competing phases and elements may have used one too. Put on one zero, their energies agreed within 0.13 meV per atom in nine of ten, but about one magnetic run in fifty ended in another state."}, "notes": ["The moments are spins alone, and a site's is that within a sphere whose radius is about 0.4 of its atom's shortest bond.", "A label such as Mn1 counts that element's sites, in the structure's order.", "Moments that are too large can reverse the polarisation's sign, as they do in iron.", "In our tests r²SCAN made most magnetic metals' net moments too large, a few by over half. A weak moment can be several times too large, and even a large one may not be real.", "r²SCAN's large moments on Mn made several metals' volumes over 5% too large in our tests."], "caution": "Some of these results are doubtful; see the notes after them.", "structure": {"cell": {"a": 7.159, "c": 16.929}, "sites": [["Mn", "3a", 0, 0, 0], ["Mn", "6c", 0, 0, 0.3819], ["Mn", "9e", 0.2445, 0, 0.5], ["Mn", "18f", 0.0309, 0.737, 0.7487], ["Ge", "6c", 0, 0, 0.1512], ["Ge", "9d", 0.3524, 0, 0]], "relaxed_in": "r²SCAN", "starting_structure": "a calculated one from the Open Quantum Materials Database"}, "values": {"magnetic_order": "ferrimagnetic", "kind_of_order_is_decided_in_this_method": false, "net_moment_μB_per_formula_unit": 14.02, "magnetisation_T": 0.65, "site_moments_μB": {"Mn1": 3.24, "Mn2": [3.34, -3.22], "Mn3": 3.72, "Mn4": [3.52, -3.68], "Ge1": [-0.06, -0.1], "Ge2": -0.04}, "spin_polarisation_at_fermi_level_percent": -19, "list_of_orders": [{"order": "spins opposed in none of the Mn3–Mn4 pairs at 2.68 Å, all of the Mn2–Mn3 pairs at 2.70 Å, none of the Mn3–Mn3 pairs at 3.20 Å and none of the Mn1–Mn3 pairs at 3.88 Å", "energy_meV_per_magnetic_atom": -73}, {"order": "the ground state's order (spins opposed in half of the Mn3–Mn4 pairs at 2.68 Å, half of the Mn2–Mn3 pairs at 2.70 Å, none of the Mn3–Mn3 pairs at 3.20 Å and none of the Mn1–Mn3 pairs at 3.88 Å)", "energy_meV_per_magnetic_atom": -67}, {"order": "spins opposed in 2/3 of the Mn3–Mn4 pairs at 2.68 Å, none of the Mn2–Mn3 pairs at 2.70 Å, none of the Mn3–Mn3 pairs at 3.20 Å and half of the Mn1–Mn3 pairs at 3.88 Å", "energy_meV_per_magnetic_atom": -65}, {"order": "spins opposed in all of the Mn3–Mn4 pairs at 2.68 Å, all of the Mn2–Mn3 pairs at 2.70 Å, none of the Mn3–Mn3 pairs at 3.20 Å and none of the Mn1–Mn3 pairs at 3.88 Å", "energy_meV_per_magnetic_atom": -50}, {"order": "parallel spins", "energy_meV_per_magnetic_atom": 0}]}, "ground_state": {"method": "r²SCAN", "program": "dft", "energy_above_hull_meV_per_atom": 27}, "notes_on_the_results": {"notes": ["By their coarse meshes of k-points, the list's energies can be several meV off.", "The polarisation is averaged over about 0.1 eV, and is negative since it favours the minority spin.", "The magnetic order is undecided, since the lowest states are too close to rank with confidence. One of them has a net moment of 7.4 μB per formula unit, and the values are for another. Spins are opposed in half of the Mn2–Mn3 pairs at 2.66 Å and in half of the Mn3–Mn4 pairs at 2.68 Å.", "This is the lowest state found from 86 collinear starts. The list's distances and energies, per Mn, are from rougher runs with fewer k-points, on the structure relaxed from parallel spins. With the two compared states relaxed and with the full k-points, this state lies 80 meV per Mn below parallel spins. The order that is lowest in the list ends 1.7 meV per Mn above this one. The list leaves out further states, from −65 up.", "By our own fit to the orders' energies, the couplings compete. So a non-collinear order, which this search leaves out, may be lower.", "In its magnetic order, a distortion shifts atoms by up to 0.05 Å, which is averaged out in the structure that is given."]}}